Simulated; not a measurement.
{"formula": "Li(O2)4", "space_group": "R-3m", "property": "relaxed structure and formation energy", "method": {"name": "r²SCAN", "program": "dft", "known_error": "On oxides and halides in our tests, it missed measured formation enthalpies by 0.07 eV per atom and volumes by 1% on average. Its competing phases and elements may have used one too. Put on one zero, their energies agreed within 0.13 meV per atom in nine of ten, but about one magnetic run in fifty ended in another state."}, "notes": ["The hull is built from a list of measured and predicted phases of these elements, in the same method. Most of those were relaxed by a learned potential and then loosely by DFT, which in a few left the potential's cell as it was.", "A label such as O1 counts that element's sites, in the structure's order.", "The formation energy is relative to bcc Li and O₂ molecules.", "r²SCAN can give a metal moments that are too large, or that the real one lacks, and can choose the wrong order."], "caution": "Some of these results are doubtful; see the notes after them.", "structure": {"cell": {"a": 5.764, "c": 11.387}, "sites": [["Li", "3a", 0, 0, 0], ["O", "6c", 0, 0, 0.4472], ["O", "18h", 0.1661, 0.8339, 0.7789]], "relaxed_in": "r²SCAN", "before_relaxation": {"source": "a calculated one from the Alexandria database", "space_group": "P1", "cell": {"a": 5.037, "b": 5.155, "c": 5.163, "alpha": 118.4, "beta": 108.52, "gamma": 100.09}, "sites": [["Li", "1a", 0, 0, 0], ["O", "1a", 0.0688, 0.4457, 0.4362], ["O", "1a", 0.0747, 0.0195, 0.4416], ["O", "1a", 0.4126, 0.9002, 0.0823], ["O", "1a", 0.4184, 0.3292, 0.0922], ["O", "1a", 0.5293, 0.8359, 0.8891], ["O", "1a", 0.5366, 0.2578, 0.9033], ["O", "1a", 0.9333, 0.497, 0.6099], ["O", "1a", 0.9336, 0.0842, 0.6105]]}}, "values": {"formation_energy_eV_per_atom": -0.306, "energy_above_hull_meV_per_atom": 56, "cohesive_energy_eV_per_atom": 3.01, "band_gap_eV": 0.0, "states_at_fermi_level_per_eV_per_atom": 0.03, "unenhanced_sommerfeld_coefficient_mJ_per_K2_per_mol_of_atoms": 0.07, "density_g_per_cm3": 2.05, "volume_Å3_per_atom": 12.13, "magnetic_order": "ferrimagnetic", "kind_of_order_is_decided_in_this_method": false, "net_moment_μB_per_formula_unit": 3.0, "dimensions_of_bonding": 3, "is_polar": false, "nearest_neighbours_Å": {"O–O": 1.2, "Li–O": 2.1}, "neighbours": {"Li": "6 O at 2.10 Å [LiO₆ octahedron, angles 87 to 93°]", "O1": "1 O at 1.20 Å", "O2": "1 O at 1.24 Å and 1 Li at 2.10 Å"}, "lowest_mixture_of_other_formulas": [{"formula": "O2", "space_group": "C2/m", "share_of_atoms": 0.778, "formation_energy_eV_per_atom": -0.028, "structure_is_from": "the Materials Project"}, {"formula": "Li2O2", "space_group": "P6_3/mmc", "share_of_atoms": 0.222, "formation_energy_eV_per_atom": -1.528, "structure_is_from": "the Materials Project"}], "energy_above_that_mixture_meV_per_atom": 56}, "notes_on_the_results": {"notes": ["DFT reaches this structure both by itself and after a learned potential has taken the relaxation's first steps. No distortion of lower symmetry was looked for, except any that an order of spins or orbitals brings, so the crystal may be unstable against one.", "The states at the Fermi level are averaged over about 0.1 eV. Its bands overlap so little that this average may be what gives it most of them, so they and the Sommerfeld coefficient are only rough.", "The crystal's relaxation began in space group P1 with 9 atoms in the primitive cell, and ended within 0.03 Å of the higher symmetry of space group R-3m.", "Another structure of this formula, one from the Materials Project in space group Cm, lies 4 meV per atom above the crystal, which counts as a tie, and its volume is about 2% larger.", "The magnetic order is undecided, since the lowest states are too close to rank with confidence.", "Any gap is under 0.05 eV, as the valence and conduction bands touch or nearly do. They are at most 0.01 eV apart. The crystal's O₂ or O₃ groups have unpaired electrons, which r²SCAN spreads into a band. The superoxides of K, Rb and Cs are really insulators (Kováčik et al., 2012, arXiv:1206.1423), and this crystal may well be one too."]}, "run_times": {"relaxation_and_ground_state": ["The learned potential PET-MAD, first guess at the structure, which DFT may not use (9 atoms): 11 s on 4 vCPUs (AMD EPYC).", "r²SCAN single point, 9 runs (9 atoms): from 13 s (252 k-points, light settings) to 27 s (120 k-points, spin-polarised) on 4 vCPUs (AMD EPYC), summing to 2.4 min.", "r²SCAN single point, 63 runs (spin-polarised, light settings): from 6 s (9 atoms, 294 k-points) to 23 s (18 atoms, 168 k-points) on 16 vCPUs (AMD EPYC), summing to 14 min.", "r²SCAN relaxation, 43 runs: from 6 s (9 atoms, 180 k-points, 2 steps) to 1.9 min (18 atoms, 450 k-points, spin-polarised, 7 steps) on 16 vCPUs (AMD EPYC), summing to 29 min.", "r²SCAN single point (9 atoms, 120 k-points, spin-polarised): 2.2 min on 4 vCPUs (AMD EPYC).", "r²SCAN single point, 28 runs (spin-polarised, light settings): from 11 s (9 atoms, 252 k-points) to 3.8 min (18 atoms, 168 k-points) on 16 vCPUs (AMD EPYC), summing to 35 min.", "r²SCAN single point with band energies, 4 runs (9 atoms, 392 k-points, spin-polarised): from 12 s (bands at 14 k-points) to 34 s (bands at 586 k-points) on 16 vCPUs (AMD EPYC), summing to 82 s.", "Together these used 22 vCPU-hours."]}}